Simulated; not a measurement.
{"material": "Ta₂C on β-Ga₂O₃(100)", "family": "contacts to zinc oxide and gallium oxide", "design": {"semiconductor": "beta-Ga2O3", "face": "(100)", "contact": "Ta2C"}, "name": "Ta₂C on β-Ga₂O₃(100)", "semiconductor": "beta-Ga2O3", "semiconductor_face": "(100)", "contact": "Ta2C", "contact_structure": "relaxed from COD 8101059", "contact_space_group": "P-3m1", "spin": "none, so any magnetic order is left out", "terminating_element": null, "segregated_element": null, "method": "Periodic cells of alternating semiconductor and contact, each with two interfaces and its own orientation of the contact, which takes the strain. The learned potential PET-MAD chose each cell's endings and arrangement. The DFT code then relaxed all but the semiconductor's middle in r²SCAN (PAW, 480 eV). A barrier joins r²SCAN's Fermi level to the bulk's HSE06 band edges through the electrostatic potential in that middle. It and the interface energy are means of the cell's two interfaces. The interface energy is against the bulk semiconductor and the strained contact, whose strain energy is the learned potential's, at the chemical potentials given, which are in the middle of any range that is left free, and against the pure element for any added atoms. That with no reservoir has each cell at the potentials that favour it least, of those that the two crystals allow. A relaxation has settled once its forces are under 0.12 eV/Å and the next step promises under 0.03 eV, or once they are under 0.35 eV/Å and two steps have gained under 0.03 eV.", "check_against_measurements": {"summary": "This method failed its comparison with measurements on such contacts. Against published electron barriers of 28 contacts on ZnO and β-Ga₂O₃, it was 0.57 eV off (root mean square), and 0.28 eV too low on average. The difference between two contacts was 0.75 eV off, which is worse than the 0.25 eV of predicting none, as it makes barriers vary with the metal far more than measured ones do. Compounds and interface energies are unchecked. That comparison came before the search was made to favour stoichiometric faces, and a rerun of most of its cases was still worse than predicting none. The calculated gaps of ZnO and β-Ga₂O₃ are only 2.50 and 4.19 eV, against a measured 3.35 (as quoted in Allen's thesis, University of Canterbury, 2008) and 4.88 (as quoted by Mock et al., Physical Review B 96, 245205, 2017), so hole barriers are probably too low. So these values are this method's, and aren't known to be a real contact's.", "properties": {}}, "notes": ["every interface is clean and at 0 K; the search lets the outer 3 to 4 Å of each crystal mix, which for a reactive metal can take up most or all of the contact, as that may be only 11 Å thick", "the search is short and can miss the lowest arrangement, and the barriers have no image lowering or band bending", "the k-mesh is shifted to leave out the zone's centre, so states at a band's very edge aren't sampled; a negative barrier means that the Fermi level lies in the band, and its size is rough", "in choosing the cells, any more or less O than a stoichiometric face has was priced at whichever end of the semiconductor's range of chemical potentials favours it least"], "caution": "Some of these results are doubtful; see the notes after them.", "electron_barrier_eV": 0.39, "hole_barrier_eV": 3.8, "hse06_band_gap_eV": 4.19, "interface_energy_J_per_m2": 0.4, "interface_energy_with_no_reservoir_J_per_m2": 1.81, "values_are": "means over the cells", "cells_without_a_result": 0, "barrier_standard_error_eV": 0.15, "barrier_standard_error_is": "from the difference between a cell's two interfaces", "chemical_potentials_against_the_elements_eV": {"Ga": -2.61, "O": -1.74, "Ta": -0.55, "C": -1.1}, "cells": [{"contact_face": "(01-11)", "contact_strains_percent": [3.2, -2.3], "area_angstrom2": 70.6, "formula": "C23Ga62O99Ta48", "electron_barrier_eV": 0.41, "hole_barrier_eV": 3.78, "interface_energy_J_per_m2": 0.16, "rough_electron_barriers_at_the_semiconductors_upper_and_lower_faces_from_the_field_in_its_middle_eV": [0.92, -0.1], "k_mesh": [4, 2, 1], "largest_force_eV_per_angstrom": 0.034, "relaxation_settled": true, "thickest_mixed_layer_angstrom": 0.0, "contact_atoms": 71, "contact_atoms_over_3.6_angstrom_from_the_semiconductors": 46, "structure_from_the_learned_potential": {"lattice_angstrom": [[6.077, 0.0, 0.0], [0.0, 11.616, 0.0], [-0.721, 3.325, 38.26]], "species": ["Ta", "Ta", "Ta", "Ta", "C", "C", "C", "C", "Ta", "Ta", "Ta", "Ta", "Ta", "Ta", "Ta", "Ta", "C", "C", "C", "Ta", "Ta", "Ta", "Ta", "O", "O", "O", "O", "O", "O", "O", "O", "O", "O", "O", "O", "O", "Ga", "Ga", "Ga", "Ga", "Ga", "Ga", "Ga", "Ga", "O", "O", "O", "O", "O", "O", "O", "O", "Ga", "Ga", "Ga", "Ga", "Ga", "Ga", "Ga", "Ga", "O", "O", "O", "O", "O", "O", "O", "O", "O", "O", "O", "O", "O", "O", "O", "O", "Ga", "Ga", "Ga", "Ga", "Ga", "Ga", "Ga", "Ga", "O", "O", "O", "O", "O", "O", "O", "O", "Ga", "Ga", "Ga", "Ga", "Ga", "Ga", "Ga", "Ga", "O", "O", "O", "O", "O", "O", "O", "O", "O", "O", "O", "O", "O", "O", "O", "O", "Ga", "Ga", "Ga", "Ga", "Ga", "Ga", "Ga", "Ga", "O", "O", "O", "O", "O", "O", "O", "O", "Ga", "Ga", "Ga", "Ga", "Ga", "Ga", "Ga", "Ga", "O", "O", "O", "O", "O", "O", "O", "O", "O", "O", "O", "O", "O", "O", "O", "O", "Ga", "Ga", "Ga", "Ga", "Ga", "Ga", "Ga", "Ga", "O", "O", "O", "O", "O", "O", "O", "O", "Ga", "Ga", "Ga", "Ga", "Ga", "Ga", "O", "O", "O", "O", "O", "O", "Ta", "Ta", "Ta", "Ta", "C", "C", "C", "C", "Ta", "Ta", "Ta", "Ta", "Ta", "Ta", "Ta", "Ta", "C", "C", "C", "C", "Ta", "Ta", "Ta", "Ta", "Ta", "Ta", "Ta", "Ta", "C", "C", "C", "C", "Ta", "Ta", "Ta", "Ta", "Ta", "Ta", "Ta", "Ta", "C", "C", "C", "C", "Ta", "Ta", "Ta", "Ta"], "cartesian_positions_angstrom": [[5.276, 5.708, -16.151], [0.737, 11.517, -16.134], [3.774, 11.514, -16.128], [2.248, 5.694, -16.138], [0.749, 4.107, -16.03], [3.778, 4.102, -15.994], [5.269, 9.93, -15.972], [2.227, 9.932, -15.966], [2.275, 2.525, -15.922], [0.685, 8.347, -15.794], [3.718, 8.343, -15.792], [5.322, 2.536, -15.803], [0.674, 4.448, -13.916], [3.828, 4.322, -13.855], [5.26, 10.119, -13.838], [2.227, 10.162, -13.817], [3.691, 8.667, -13.565], [5.441, 2.88, -13.574], [0.656, 8.663, -13.56], [2.148, 7.156, -13.384], [5.17, 7.126, -13.388], [0.948, 1.444, -13.355], [4.027, 1.343, -13.353], [2.621, 2.832, -12.802], [5.546, 0.145, -12.722], [2.441, 0.162, -12.666], [3.627, 5.889, -12.656], [0.611, 5.926, -12.633], [4.854, 7.484, -11.118], [1.824, 7.489, -11.106], [1.15, 1.642, -11.097], [4.311, 1.649, -11.084], [4.628, 10.018, -10.977], [1.584, 10.008, -10.968], [4.511, 4.19, -10.897], [1.427, 4.193, -10.833], [2.909, 3.009, -10.782], [0.138, 8.808, -10.752], [3.177, 8.818, -10.744], [5.945, 3.002, -10.675], [4.62, 5.872, -10.102], [1.454, 0.056, -10.107], [1.576, 5.88, -10.087], [4.506, 0.06, -10.086], [3.103, 5.926, -9.065], [2.975, 0.066, -9.07], [0.052, 5.939, -9.055], [6.024, 0.054, -9.05], [2.962, 2.86, -8.884], [0.084, 8.712, -8.877], [3.126, 8.713, -8.873], [5.992, 2.86, -8.82], [1.6, 8.755, -7.819], [4.641, 8.754, -7.815], [1.46, 2.94, -7.816], [4.464, 2.94, -7.804], [3.047, 5.782, -7.067], [6.083, 5.773, -7.067], [3.03, 11.579, -7.058], [-0.006, 11.579, -7.057], [1.521, 4.579, -7.04], [4.548, 4.578, -7.03], [4.562, 10.378, -7.017], [1.526, 10.376, -7.013], [1.552, 7.16, -6.902], [4.589, 7.16, -6.898], [1.497, 1.343, -6.894], [4.521, 1.339, -6.892], [0.01, 5.958, -5.082], [-0.007, 0.153, -5.075], [3.046, 5.961, -5.079], [3.03, 0.152, -5.072], [0.0, 8.578, -4.931], [0.0, 2.77, -4.931], [3.038, 8.578, -4.931], [3.038, 2.77, -4.931], [1.519, 7.369, -4.864], [1.519, 1.561, -4.864], [4.557, 7.369, -4.864], [4.557, 1.561, -4.864], [0.0, 4.38, -4.054], [0.0, 10.188, -4.054], [3.038, 4.38, -4.054], [3.038, 10.188, -4.054], [1.519, 4.423, -3.02], [1.519, 10.231, -3.02], [4.557, 4.423, -3.02], [4.557, 10.231, -3.02], [1.519, 7.234, -2.931], [1.519, 1.426, -2.931], [4.557, 7.234, -2.931], [4.557, 1.426, -2.931], [3.038, 7.276, -1.897], [3.038, 1.469, -1.897], [0.0, 7.276, -1.897], [0.0, 1.469, -1.897], [1.519, 4.288, -1.087], [1.519, 10.096, -1.087], [4.557, 4.288, -1.087], [4.557, 10.096, -1.087], [3.038, 3.079, -1.02], [3.038, 8.886, -1.02], [0.0, 3.079, -1.02], [0.0, 8.886, -1.02], [3.038, 5.69, -0.913], [3.038, 11.498, -0.913], [0.0, 5.69, -0.913], [0.0, 11.498, -0.913], [1.519, 4.504, 0.913], [1.519, 10.312, 0.913], [4.557, 4.504, 0.913], [4.557, 10.312, 0.913], [1.519, 7.116, 1.02], [1.519, 1.308, 1.02], [4.557, 7.116, 1.02], [4.557, 1.308, 1.02], [3.038, 5.907, 1.087], [3.038, 0.099, 1.087], [0.0, 5.907, 1.087], [0.0, 0.099, 1.087], [1.519, 2.918, 1.897], [1.519, 8.726, 1.897], [4.557, 2.918, 1.897], [4.557, 8.726, 1.897], [3.038, 2.961, 2.931], [3.038, 8.769, 2.931], [0.0, 2.961, 2.931], [0.0, 8.769, 2.931], [3.038, 5.772, 3.02], [3.038, 11.58, 3.02], [0.0, 5.772, 3.02], [0.0, 11.58, 3.02], [4.557, 5.814, 4.054], [4.557, 0.006, 4.054], [1.519, 5.814, 4.054], [1.519, 0.006, 4.054], [3.038, 2.826, 4.864], [3.038, 8.634, 4.864], [0.0, 2.826, 4.864], [0.0, 8.634, 4.864], [4.557, 1.616, 4.931], [4.557, 7.424, 4.931], [1.519, 1.616, 4.931], [1.519, 7.424, 4.931], [4.555, 4.222, 5.028], [4.558, 10.048, 5.074], [1.523, 4.222, 5.028], [1.517, 10.048, 5.073], [3.037, 8.881, 6.875], [6.075, 8.879, 6.891], [3.039, 3.026, 6.894], [0.001, 3.013, 6.904], [0.0, 5.568, 6.939], [3.039, 5.591, 6.987], [6.073, 11.472, 7.065], [3.034, 11.483, 7.081], [4.555, 4.345, 6.99], [1.521, 4.345, 6.99], [1.521, 10.319, 7.087], [4.547, 10.32, 7.087], [6.077, 7.218, 7.652], [3.04, 7.257, 7.712], [3.04, 1.471, 8.04], [0.001, 1.435, 8.06], [4.579, 7.254, 8.738], [1.499, 7.254, 8.737], [4.552, 1.568, 9.037], [1.527, 1.566, 9.038], [1.522, 4.285, 8.99], [4.56, 4.285, 8.99], [4.538, 10.199, 9.137], [1.522, 10.194, 9.137], [3.041, 4.389, 9.925], [0.002, 4.324, 9.928], [6.067, 9.672, 10.014], [3.029, 10.406, 10.243], [1.481, 7.318, 10.597], [4.606, 7.331, 10.599], [3.034, 8.503, 10.752], [0.004, 6.009, 10.778], [3.043, 6.056, 10.781], [3.038, 3.747, 11.705], [6.076, 10.546, 11.738], [6.076, 3.732, 11.722], [-0.0, 8.65, 12.734], [4.545, 2.692, 12.781], [1.532, 2.693, 12.781], [3.04, 8.698, 12.827], [3.038, 1.209, 12.867], [1.517, 7.145, 12.881], [4.564, 7.144, 12.882], [0.0, 1.266, 12.9], [3.041, 5.611, 12.933], [0.002, 5.578, 12.951], [1.511, 11.335, 13.018], [4.566, 11.335, 13.021], [4.558, 7.256, 15.071], [1.523, 7.256, 15.072], [3.038, 1.449, 15.104], [6.077, 1.45, 15.12], [0.003, 5.691, 15.173], [1.516, 11.501, 15.2], [4.562, 11.5, 15.201], [3.041, 5.695, 15.179], [4.557, 4.131, 15.318], [1.523, 4.131, 15.316], [0.0, 9.926, 15.369], [3.038, 9.946, 15.413], [1.519, 0.102, 17.417], [3.039, 5.896, 17.391], [4.563, 0.102, 17.417], [0.003, 5.895, 17.38], [3.04, 10.151, 17.585], [4.559, 4.335, 17.554], [0.002, 10.147, 17.573], [1.522, 4.334, 17.543], [0.001, 2.78, 17.736], [1.519, 8.578, 17.738], [3.04, 2.777, 17.728], [4.559, 8.578, 17.734], [3.042, 10.381, 19.77], [4.557, 4.569, 19.762], [0.005, 10.379, 19.769], [1.523, 4.566, 19.758], [4.562, 8.812, 19.914], [0.001, 3.001, 19.934], [1.524, 8.81, 19.923], [3.041, 2.999, 19.93], [1.518, 1.431, 20.114], [3.048, 7.243, 20.091], [4.555, 1.427, 20.114], [0.0, 7.244, 20.078]]}, "structure_relaxed_in_r2scan": {"lattice_angstrom": [[6.077, 0.0, 0.0], [0.0, 11.616, 0.0], [-0.673, 3.233, 38.119]], "species": ["Ta", "Ta", "Ta", "Ta", "C", "C", "C", "C", "Ta", "Ta", "Ta", "Ta", "Ta", "Ta", "Ta", "Ta", "C", "C", "C", "Ta", "Ta", "Ta", "Ta", "O", "O", "O", "O", "O", "O", "O", "O", "O", "O", "O", "O", "O", "Ga", "Ga", "Ga", "Ga", "Ga", "Ga", "Ga", "Ga", "O", "O", "O", "O", "O", "O", "O", "O", "Ga", "Ga", "Ga", "Ga", "Ga", "Ga", "Ga", "Ga", "O", "O", "O", "O", "O", "O", "O", "O", "O", "O", "O", "O", "O", "O", "O", "O", "Ga", "Ga", "Ga", "Ga", "Ga", "Ga", "Ga", "Ga", "O", "O", "O", "O", "O", "O", "O", "O", "Ga", "Ga", "Ga", "Ga", "Ga", "Ga", "Ga", "Ga", "O", "O", "O", "O", "O", "O", "O", "O", "O", "O", "O", "O", "O", "O", "O", "O", "Ga", "Ga", "Ga", "Ga", "Ga", "Ga", "Ga", "Ga", "O", "O", "O", "O", "O", "O", "O", "O", "Ga", "Ga", "Ga", "Ga", "Ga", "Ga", "Ga", "Ga", "O", "O", "O", "O", "O", "O", "O", "O", "O", "O", "O", "O", "O", "O", "O", "O", "Ga", "Ga", "Ga", "Ga", "Ga", "Ga", "Ga", "Ga", "O", "O", "O", "O", "O", "O", "O", "O", "Ga", "Ga", "Ga", "Ga", "Ga", "Ga", "O", "O", "O", "O", "O", "O", "Ta", "Ta", "Ta", "Ta", "C", "C", "C", "C", "Ta", "Ta", "Ta", "Ta", "Ta", "Ta", "Ta", "Ta", "C", "C", "C", "C", "Ta", "Ta", "Ta", "Ta", "Ta", "Ta", "Ta", "Ta", "C", "C", "C", "C", "Ta", "Ta", "Ta", "Ta", "Ta", "Ta", "Ta", "Ta", "C", "C", "C", "C", "Ta", "Ta", "Ta", "Ta"], "cartesian_positions_angstrom": [[5.236, 5.784, -16.06], [0.653, 11.587, -16.015], [3.69, 11.59, -16.01], [2.21, 5.759, -16.036], [0.697, 4.181, -15.947], [3.735, 4.169, -15.915], [5.193, 9.98, -15.858], [2.155, 9.988, -15.835], [2.229, 2.583, -15.8], [0.618, 8.388, -15.695], [3.648, 8.387, -15.702], [5.281, 2.574, -15.732], [0.639, 4.454, -13.833], [3.755, 4.331, -13.772], [5.18, 10.145, -13.734], [2.142, 10.178, -13.682], [3.617, 8.676, -13.436], [5.405, 2.915, -13.446], [0.579, 8.677, -13.415], [2.066, 7.148, -13.34], [5.102, 7.132, -13.344], [0.98, 1.466, -13.343], [4.028, 1.342, -13.331], [2.649, 2.841, -12.697], [5.56, 0.174, -12.658], [2.46, 0.194, -12.548], [3.525, 5.877, -12.532], [0.531, 5.921, -12.507], [4.815, 7.499, -11.042], [1.79, 7.506, -11.021], [1.172, 1.664, -11.003], [4.344, 1.662, -10.979], [4.657, 10.022, -10.938], [1.616, 10.007, -10.944], [4.481, 4.179, -10.803], [1.404, 4.178, -10.754], [2.89, 2.988, -10.733], [0.163, 8.794, -10.765], [3.205, 8.801, -10.748], [5.919, 2.984, -10.641], [4.576, 5.872, -10.084], [1.491, 0.057, -10.106], [1.533, 5.877, -10.078], [4.539, 0.055, -10.058], [3.06, 5.93, -9.026], [3.001, 0.053, -9.032], [0.013, 5.942, -9.018], [6.063, 0.04, -9.016], [2.945, 2.859, -8.819], [0.105, 8.721, -8.862], [3.146, 8.724, -8.853], [5.977, 2.864, -8.764], [1.619, 8.757, -7.824], [4.663, 8.756, -7.819], [1.44, 2.945, -7.787], [4.45, 2.945, -7.776], [3.029, 5.782, -7.067], [6.067, 5.774, -7.067], [3.044, 11.57, -7.058], [0.012, 11.569, -7.056], [1.502, 4.579, -6.981], [4.53, 4.579, -6.975], [4.579, 10.369, -6.977], [1.543, 10.364, -6.967], [1.546, 7.164, -6.876], [4.585, 7.164, -6.873], [1.497, 1.336, -6.86], [4.524, 1.333, -6.86], [0.006, 5.968, -5.05], [-0.001, 0.159, -5.045], [3.042, 5.971, -5.047], [3.036, 0.159, -5.041], [0.0, 8.578, -4.931], [0.0, 2.77, -4.931], [3.038, 8.578, -4.931], [3.038, 2.77, -4.931], [1.519, 7.369, -4.864], [1.519, 1.561, -4.864], [4.557, 7.369, -4.864], [4.557, 1.561, -4.864], [0.0, 4.38, -4.054], [0.0, 10.188, -4.054], [3.038, 4.38, -4.054], [3.038, 10.188, -4.054], [1.519, 4.423, -3.02], [1.519, 10.231, -3.02], [4.557, 4.423, -3.02], [4.557, 10.231, -3.02], [1.519, 7.234, -2.931], [1.519, 1.426, -2.931], [4.557, 7.234, -2.931], [4.557, 1.426, -2.931], [3.038, 7.276, -1.897], [3.038, 1.469, -1.897], [0.0, 7.276, -1.897], [0.0, 1.469, -1.897], [1.519, 4.288, -1.087], [1.519, 10.096, -1.087], [4.557, 4.288, -1.087], [4.557, 10.096, -1.087], [3.038, 3.079, -1.02], [3.038, 8.886, -1.02], [0.0, 3.079, -1.02], [0.0, 8.886, -1.02], [3.038, 5.69, -0.913], [3.038, 11.498, -0.913], [0.0, 5.69, -0.913], [0.0, 11.498, -0.913], [1.519, 4.504, 0.913], [1.519, 10.312, 0.913], [4.557, 4.504, 0.913], [4.557, 10.312, 0.913], [1.519, 7.116, 1.02], [1.519, 1.308, 1.02], [4.557, 7.116, 1.02], [4.557, 1.308, 1.02], [3.038, 5.907, 1.087], [3.038, 0.099, 1.087], [0.0, 5.907, 1.087], [0.0, 0.099, 1.087], [1.519, 2.918, 1.897], [1.519, 8.726, 1.897], [4.557, 2.918, 1.897], [4.557, 8.726, 1.897], [3.038, 2.961, 2.931], [3.038, 8.769, 2.931], [0.0, 2.961, 2.931], [0.0, 8.769, 2.931], [3.038, 5.772, 3.02], [3.038, 11.58, 3.02], [0.0, 5.772, 3.02], [0.0, 11.58, 3.02], [4.557, 5.814, 4.054], [4.557, 0.006, 4.054], [1.519, 5.814, 4.054], [1.519, 0.006, 4.054], [3.038, 2.826, 4.864], [3.038, 8.634, 4.864], [0.0, 2.826, 4.864], [0.0, 8.634, 4.864], [4.557, 1.616, 4.931], [4.557, 7.424, 4.931], [1.519, 1.616, 4.931], [1.519, 7.424, 4.931], [4.554, 4.215, 5.003], [4.557, 10.039, 5.045], [1.522, 4.215, 5.003], [1.519, 10.039, 5.045], [3.038, 8.883, 6.858], [6.076, 8.88, 6.866], [3.038, 3.027, 6.869], [0.0, 3.017, 6.878], [0.0, 5.574, 6.902], [3.038, 5.598, 6.953], [6.076, 11.471, 7.036], [3.037, 11.479, 7.041], [4.555, 4.353, 6.983], [1.522, 4.353, 6.983], [1.524, 10.314, 7.102], [4.551, 10.315, 7.102], [6.077, 7.218, 7.648], [3.039, 7.258, 7.718], [3.038, 1.462, 8.018], [-0.0, 1.432, 8.046], [4.583, 7.246, 8.713], [1.494, 7.247, 8.713], [4.548, 1.544, 9.006], [1.528, 1.543, 9.006], [1.518, 4.274, 8.959], [4.56, 4.275, 8.959], [4.543, 10.201, 9.11], [1.53, 10.199, 9.109], [3.039, 4.408, 9.904], [0.001, 4.393, 9.907], [6.075, 9.69, 10.012], [3.036, 10.383, 10.266], [1.493, 7.338, 10.593], [4.586, 7.338, 10.593], [3.04, 8.488, 10.645], [0.001, 6.058, 10.736], [3.038, 6.05, 10.747], [3.041, 3.735, 11.665], [6.075, 10.627, 11.694], [6.078, 3.755, 11.681], [0.002, 8.692, 12.736], [4.547, 2.72, 12.768], [1.533, 2.718, 12.766], [3.034, 8.697, 12.764], [3.041, 1.226, 12.837], [1.512, 7.132, 12.853], [4.565, 7.134, 12.852], [0.003, 1.307, 12.888], [3.037, 5.625, 12.953], [0.001, 5.6, 12.965], [1.506, 11.366, 12.991], [4.574, 11.367, 12.994], [4.558, 7.296, 15.04], [1.523, 7.295, 15.044], [3.045, 1.49, 15.087], [6.085, 1.49, 15.091], [0.0, 5.728, 15.164], [1.529, 11.53, 15.184], [4.56, 11.53, 15.185], [3.038, 5.727, 15.175], [4.556, 4.161, 15.316], [1.518, 4.158, 15.314], [0.008, 9.963, 15.349], [3.044, 9.983, 15.381], [1.519, 0.104, 17.384], [3.041, 5.912, 17.361], [4.564, 0.106, 17.384], [0.002, 5.908, 17.355], [3.041, 10.162, 17.549], [4.555, 4.349, 17.528], [0.003, 10.163, 17.546], [1.518, 4.346, 17.528], [-0.006, 2.79, 17.717], [1.524, 8.596, 17.713], [3.034, 2.792, 17.721], [4.562, 8.599, 17.706], [3.041, 10.362, 19.726], [4.546, 4.555, 19.725], [0.011, 10.364, 19.732], [1.509, 4.554, 19.725], [4.561, 8.803, 19.882], [-0.011, 2.988, 19.912], [1.524, 8.802, 19.891], [3.027, 2.989, 19.912], [1.508, 1.428, 20.105], [3.046, 7.242, 20.055], [4.545, 1.422, 20.098], [-0.003, 7.241, 20.039]]}}, {"contact_face": "(10-11)", "contact_strains_percent": [3.2, -2.3], "area_angstrom2": 70.6, "formula": "C20Ga63O100Ta48", "electron_barrier_eV": 0.66, "hole_barrier_eV": 3.53, "interface_energy_J_per_m2": 0.4, "rough_electron_barriers_at_the_semiconductors_upper_and_lower_faces_from_the_field_in_its_middle_eV": [0.77, 0.54], "k_mesh": [4, 2, 1], "largest_force_eV_per_angstrom": 0.186, "relaxation_settled": true, "thickest_mixed_layer_angstrom": 0.2, "contact_atoms": 68, "contact_atoms_over_3.6_angstrom_from_the_semiconductors": 42, "structure_from_the_learned_potential": {"lattice_angstrom": [[6.077, 0.0, 0.0], [0.0, 11.616, 0.0], [-3.007, -2.168, 38.471]], "species": ["Ta", "Ta", "Ta", "Ta", "Ta", "Ta", "Ta", "Ta", "C", "C", "C", "C", "Ta", "Ta", "Ta", "Ta", "Ta", "Ta", "Ta", "Ta", "O", "O", "O", "O", "O", "Ga", "Ga", "Ga", "Ga", "Ga", "Ga", "O", "O", "O", "O", "O", "O", "O", "O", "Ga", "Ga", "Ga", "Ga", "Ga", "Ga", "O", "O", "Ga", "Ga", "O", "O", "O", "O", "O", "O", "O", "O", "O", "O", "O", "O", "O", "O", "Ga", "Ga", "Ga", "Ga", "Ga", "Ga", "Ga", "Ga", "O", "O", "O", "O", "O", "O", "O", "O", "Ga", "Ga", "Ga", "Ga", "Ga", "Ga", "Ga", "Ga", "O", "O", "O", "O", "O", "O", "O", "O", "O", "O", "O", "O", "O", "O", "O", "O", "Ga", "Ga", "Ga", "Ga", "Ga", "Ga", "Ga", "Ga", "O", "O", "O", "O", "O", "O", "O", "O", "Ga", "Ga", "Ga", "Ga", "Ga", "Ga", "Ga", "Ga", "O", "O", "O", "O", "O", "O", "O", "O", "O", "O", "O", "O", "O", "O", "O", "O", "Ga", "Ga", "Ga", "Ga", "Ga", "Ga", "Ga", "Ga", "O", "O", "O", "O", "O", "O", "O", "O", "Ga", "Ga", "Ga", "Ga", "Ga", "Ga", "Ga", "O", "O", "Ga", "O", "O", "O", "O", "O", "O", "Ga", "O", "O", "O", "O", "O", "O", "Ta", "Ta", "Ta", "Ta", "O", "Ta", "Ta", "Ta", "Ta", "C", "C", "C", "C", "Ta", "Ta", "Ta", "Ta", "Ta", "Ta", "Ta", "Ta", "C", "C", "C", "C", "Ta", "Ta", "Ta", "Ta", "Ta", "Ta", "Ta", "Ta", "C", "C", "C", "C", "Ta", "Ta", "Ta", "Ta", "Ta", "Ta", "Ta", "Ta", "C", "C", "C", "C"], "cartesian_positions_angstrom": [[4.563, 8.424, -15.186], [1.526, 8.427, -15.183], [3.039, 2.571, -15.094], [0.004, 2.571, -15.094], [0.009, 11.111, -14.747], [3.043, 11.111, -14.747], [4.563, 5.222, -14.655], [1.525, 5.232, -14.649], [3.051, 9.092, -13.761], [6.082, 9.092, -13.763], [4.561, 3.205, -13.686], [1.523, 3.204, -13.687], [3.057, 7.095, -12.93], [6.067, 7.095, -12.93], [4.552, 1.209, -12.754], [1.515, 1.201, -12.734], [1.525, 9.869, -12.465], [4.568, 9.869, -12.428], [3.036, 3.928, -12.323], [0.011, 3.926, -12.322], [4.562, 7.123, -11.475], [1.523, 7.318, -11.471], [1.524, 4.523, -11.055], [4.562, 4.423, -11.036], [4.557, 9.801, -10.514], [3.069, 1.418, -10.42], [6.033, 1.417, -10.42], [1.521, 6.088, -10.033], [0.252, 10.135, -10.03], [2.79, 10.135, -10.022], [4.559, 5.967, -10.007], [3.002, 0.09, -9.065], [0.037, 0.088, -9.066], [3.035, 6.046, -9.033], [0.007, 6.046, -9.033], [3.038, 2.788, -9.043], [6.071, 2.787, -9.042], [0.07, 8.771, -8.721], [2.974, 8.772, -8.716], [1.517, 2.899, -7.976], [4.555, 2.901, -7.973], [4.561, 8.785, -7.757], [1.52, 8.773, -7.576], [3.044, 0.018, -7.094], [6.072, 0.018, -7.095], [4.557, 4.554, -7.185], [1.519, 4.546, -7.169], [3.04, 5.747, -7.057], [6.074, 5.747, -7.057], [4.559, 10.415, -6.959], [4.557, 1.385, -6.915], [1.519, 1.39, -6.905], [1.52, 10.438, -6.898], [4.559, 7.146, -6.881], [1.52, 7.105, -6.837], [-0.01, 5.937, -5.088], [-0.006, 0.171, -5.062], [3.049, 5.937, -5.088], [3.046, 0.171, -5.062], [0.0, 8.578, -4.931], [0.0, 2.77, -4.931], [3.038, 8.578, -4.931], [3.038, 2.77, -4.931], [1.519, 7.369, -4.864], [1.519, 1.561, -4.864], [4.557, 7.369, -4.864], [4.557, 1.561, -4.864], [0.0, 4.38, -4.054], [0.0, 10.188, -4.054], [3.038, 4.38, -4.054], [3.038, 10.188, -4.054], [1.519, 4.423, -3.02], [1.519, 10.231, -3.02], [4.557, 4.423, -3.02], [4.557, 10.231, -3.02], [1.519, 7.234, -2.931], [1.519, 1.426, -2.931], [4.557, 7.234, -2.931], [4.557, 1.426, -2.931], [3.038, 7.276, -1.897], [3.038, 1.469, -1.897], [0.0, 7.276, -1.897], [0.0, 1.469, -1.897], [1.519, 4.288, -1.087], [1.519, 10.096, -1.087], [4.557, 4.288, -1.087], [4.557, 10.096, -1.087], [3.038, 3.079, -1.02], [3.038, 8.886, -1.02], [0.0, 3.079, -1.02], [0.0, 8.886, -1.02], [3.038, 5.69, -0.913], [3.038, 11.498, -0.913], [0.0, 5.69, -0.913], [0.0, 11.498, -0.913], [1.519, 4.504, 0.913], [1.519, 10.312, 0.913], [4.557, 4.504, 0.913], [4.557, 10.312, 0.913], [1.519, 7.116, 1.02], [1.519, 1.308, 1.02], [4.557, 7.116, 1.02], [4.557, 1.308, 1.02], [3.038, 5.907, 1.087], [3.038, 0.099, 1.087], [0.0, 5.907, 1.087], [0.0, 0.099, 1.087], [1.519, 2.918, 1.897], [1.519, 8.726, 1.897], [4.557, 2.918, 1.897], [4.557, 8.726, 1.897], [3.038, 2.961, 2.931], [3.038, 8.769, 2.931], [0.0, 2.961, 2.931], [0.0, 8.769, 2.931], [3.038, 5.772, 3.02], [3.038, 11.58, 3.02], [0.0, 5.772, 3.02], [0.0, 11.58, 3.02], [4.557, 5.814, 4.054], [4.557, 0.006, 4.054], [1.519, 5.814, 4.054], [1.519, 0.006, 4.054], [3.038, 2.826, 4.864], [3.038, 8.634, 4.864], [0.0, 2.826, 4.864], [0.0, 8.634, 4.864], [4.557, 1.616, 4.931], [4.557, 7.424, 4.931], [1.519, 1.616, 4.931], [1.519, 7.424, 4.931], [4.552, 4.228, 5.035], [4.565, 10.04, 5.079], [1.516, 4.229, 5.042], [1.524, 10.045, 5.087], [3.042, 3.042, 6.872], [6.056, 3.043, 6.87], [3.052, 8.86, 6.926], [0.009, 8.859, 6.932], [6.056, 5.672, 6.932], [3.03, 5.663, 6.964], [3.062, 11.456, 7.026], [6.079, 11.461, 7.031], [1.499, 4.472, 6.977], [4.546, 4.464, 6.975], [4.572, 10.243, 7.09], [1.531, 10.258, 7.094], [3.068, 1.466, 7.842], [3.053, 7.265, 7.862], [0.006, 7.254, 7.863], [6.059, 1.472, 7.85], [1.529, 1.505, 8.866], [1.53, 7.214, 8.897], [4.568, 7.187, 8.917], [1.46, 4.338, 8.89], [4.528, 4.296, 8.92], [4.557, 1.532, 8.97], [4.589, 10.207, 9.095], [1.551, 10.208, 9.09], [2.995, 4.451, 9.851], [6.03, 4.358, 9.93], [0.034, 10.13, 10.131], [3.071, 10.175, 10.136], [1.529, 1.452, 10.734], [1.545, 7.286, 10.829], [4.573, 7.277, 10.859], [3.062, 8.499, 10.92], [0.025, 8.467, 10.927], [4.657, 1.424, 10.896], [3.02, 5.873, 11.022], [0.016, 2.785, 10.96], [0.045, 5.828, 11.046], [2.718, 3.016, 11.064], [3.071, 0.274, 11.049], [0.075, 0.168, 11.098], [1.645, 4.035, 12.325], [4.599, 6.973, 12.855], [1.565, 7.027, 12.884], [4.59, 9.858, 12.946], [1.575, 9.865, 12.964], [4.577, 1.745, 12.987], [1.575, 1.843, 13.15], [0.09, 5.844, 13.832], [3.061, 5.87, 13.869], [4.632, 11.484, 13.922], [1.532, 11.499, 13.934], [4.601, 4.156, 13.982], [4.596, 8.498, 14.334], [0.013, 2.634, 14.309], [1.564, 8.515, 14.353], [3.134, 2.602, 14.366], [0.049, 0.686, 15.287], [3.074, 0.638, 15.262], [1.559, 6.369, 15.299], [4.604, 6.456, 15.323], [4.602, 4.47, 16.234], [0.039, 10.259, 16.24], [3.084, 10.259, 16.242], [1.561, 4.396, 16.255], [4.595, 1.331, 16.667], [3.07, 7.102, 16.689], [0.049, 7.105, 16.684], [1.562, 1.314, 16.696], [1.561, 10.928, 17.648], [4.599, 10.934, 17.645], [0.037, 5.089, 17.661], [3.087, 5.088, 17.66], [3.081, 3.083, 18.635], [0.039, 3.083, 18.634], [1.558, 8.908, 18.571], [4.597, 8.906, 18.572], [3.08, 11.605, 19.046], [0.037, 11.607, 19.045], [1.56, 5.764, 19.066], [4.599, 5.775, 19.071], [0.04, 9.584, 19.98], [3.077, 9.583, 19.98], [4.597, 3.761, 20.038], [1.56, 3.756, 20.036], [1.558, 1.734, 20.992], [4.596, 1.735, 20.991], [0.039, 7.571, 20.929], [3.076, 7.571, 20.93], [1.557, 10.266, 21.381], [4.596, 10.266, 21.381], [0.039, 4.423, 21.45], [3.077, 4.423, 21.451], [4.596, 8.262, 22.325], [1.558, 8.265, 22.327], [3.077, 2.41, 22.397], [0.038, 2.41, 22.397]]}, "structure_relaxed_in_r2scan": {"lattice_angstrom": [[6.077, 0.0, 0.0], [0.0, 11.616, 0.0], [-3.01, -2.189, 38.399]], "species": ["Ta", "Ta", "Ta", "Ta", "Ta", "Ta", "Ta", "Ta", "C", "C", "C", "C", "Ta", "Ta", "Ta", "Ta", "Ta", "Ta", "Ta", "Ta", "O", "O", "O", "O", "O", "Ga", "Ga", "Ga", "Ga", "Ga", "Ga", "O", "O", "O", "O", "O", "O", "O", "O", "Ga", "Ga", "Ga", "Ga", "Ga", "Ga", "O", "O", "Ga", "Ga", "O", "O", "O", "O", "O", "O", "O", "O", "O", "O", "O", "O", "O", "O", "Ga", "Ga", "Ga", "Ga", "Ga", "Ga", "Ga", "Ga", "O", "O", "O", "O", "O", "O", "O", "O", "Ga", "Ga", "Ga", "Ga", "Ga", "Ga", "Ga", "Ga", "O", "O", "O", "O", "O", "O", "O", "O", "O", "O", "O", "O", "O", "O", "O", "O", "Ga", "Ga", "Ga", "Ga", "Ga", "Ga", "Ga", "Ga", "O", "O", "O", "O", "O", "O", "O", "O", "Ga", "Ga", "Ga", "Ga", "Ga", "Ga", "Ga", "Ga", "O", "O", "O", "O", "O", "O", "O", "O", "O", "O", "O", "O", "O", "O", "O", "O", "Ga", "Ga", "Ga", "Ga", "Ga", "Ga", "Ga", "Ga", "O", "O", "O", "O", "O", "O", "O", "O", "Ga", "Ga", "Ga", "Ga", "Ga", "Ga", "Ga", "O", "O", "Ga", "O", "O", "O", "O", "O", "O", "Ga", "O", "O", "O", "O", "O", "O", "Ta", "Ta", "Ta", "Ta", "O", "Ta", "Ta", "Ta", "Ta", "C", "C", "C", "C", "Ta", "Ta", "Ta", "Ta", "Ta", "Ta", "Ta", "Ta", "C", "C", "C", "C", "Ta", "Ta", "Ta", "Ta", "Ta", "Ta", "Ta", "Ta", "C", "C", "C", "C", "Ta", "Ta", "Ta", "Ta", "Ta", "Ta", "Ta", "Ta", "C", "C", "C", "C"], "cartesian_positions_angstrom": [[4.558, 8.501, -15.187], [1.52, 8.511, -15.193], [3.037, 2.673, -15.124], [0.002, 2.673, -15.125], [0.003, 11.194, -14.758], [3.036, 11.193, -14.757], [4.558, 5.348, -14.688], [1.519, 5.358, -14.693], [3.038, 9.176, -13.773], [6.078, 9.176, -13.774], [4.557, 3.319, -13.712], [1.519, 3.33, -13.723], [3.046, 7.194, -12.915], [6.07, 7.194, -12.914], [4.558, 1.312, -12.786], [1.518, 1.34, -12.783], [1.52, 10.004, -12.489], [4.558, 9.927, -12.455], [3.033, 3.993, -12.335], [0.006, 3.993, -12.335], [4.558, 7.133, -11.432], [1.519, 7.269, -11.418], [1.519, 4.542, -11.019], [4.557, 4.44, -10.998], [4.558, 9.845, -10.54], [3.094, 1.379, -10.415], [6.019, 1.379, -10.414], [1.519, 6.081, -9.989], [0.251, 10.136, -10.049], [2.79, 10.136, -10.049], [4.558, 5.982, -9.985], [3.0, 0.062, -9.021], [0.039, 0.062, -9.021], [3.038, 6.03, -8.986], [0.0, 6.03, -8.986], [3.04, 2.785, -9.008], [6.073, 2.785, -9.008], [0.067, 8.778, -8.716], [2.973, 8.778, -8.716], [1.519, 2.897, -7.966], [4.557, 2.902, -7.96], [4.558, 8.786, -7.768], [1.52, 8.77, -7.589], [3.042, 0.006, -7.093], [6.073, 0.006, -7.093], [4.557, 4.54, -7.115], [1.519, 4.535, -7.114], [3.041, 5.737, -7.049], [6.073, 5.737, -7.049], [4.558, 10.399, -6.921], [4.557, 1.38, -6.883], [1.519, 1.385, -6.873], [1.519, 10.42, -6.852], [4.557, 7.153, -6.856], [1.519, 7.11, -6.815], [-0.01, 5.945, -5.06], [-0.008, 0.177, -5.029], [3.048, 5.945, -5.06], [3.046, 0.177, -5.029], [0.0, 8.578, -4.931], [0.0, 2.77, -4.931], [3.038, 8.578, -4.931], [3.038, 2.77, -4.931], [1.519, 7.369, -4.864], [1.519, 1.561, -4.864], [4.557, 7.369, -4.864], [4.557, 1.561, -4.864], [0.0, 4.38, -4.054], [0.0, 10.188, -4.054], [3.038, 4.38, -4.054], [3.038, 10.188, -4.054], [1.519, 4.423, -3.02], [1.519, 10.231, -3.02], [4.557, 4.423, -3.02], [4.557, 10.231, -3.02], [1.519, 7.234, -2.931], [1.519, 1.426, -2.931], [4.557, 7.234, -2.931], [4.557, 1.426, -2.931], [3.038, 7.276, -1.897], [3.038, 1.469, -1.897], [0.0, 7.276, -1.897], [0.0, 1.469, -1.897], [1.519, 4.288, -1.087], [1.519, 10.096, -1.087], [4.557, 4.288, -1.087], [4.557, 10.096, -1.087], [3.038, 3.079, -1.02], [3.038, 8.886, -1.02], [0.0, 3.079, -1.02], [0.0, 8.886, -1.02], [3.038, 5.69, -0.913], [3.038, 11.498, -0.913], [0.0, 5.69, -0.913], [0.0, 11.498, -0.913], [1.519, 4.504, 0.913], [1.519, 10.312, 0.913], [4.557, 4.504, 0.913], [4.557, 10.312, 0.913], [1.519, 7.116, 1.02], [1.519, 1.308, 1.02], [4.557, 7.116, 1.02], [4.557, 1.308, 1.02], [3.038, 5.907, 1.087], [3.038, 0.099, 1.087], [0.0, 5.907, 1.087], [0.0, 0.099, 1.087], [1.519, 2.918, 1.897], [1.519, 8.726, 1.897], [4.557, 2.918, 1.897], [4.557, 8.726, 1.897], [3.038, 2.961, 2.931], [3.038, 8.769, 2.931], [0.0, 2.961, 2.931], [0.0, 8.769, 2.931], [3.038, 5.772, 3.02], [3.038, 11.58, 3.02], [0.0, 5.772, 3.02], [0.0, 11.58, 3.02], [4.557, 5.814, 4.054], [4.557, 0.006, 4.054], [1.519, 5.814, 4.054], [1.519, 0.006, 4.054], [3.038, 2.826, 4.864], [3.038, 8.634, 4.864], [0.0, 2.826, 4.864], [0.0, 8.634, 4.864], [4.557, 1.616, 4.931], [4.557, 7.424, 4.931], [1.519, 1.616, 4.931], [1.519, 7.424, 4.931], [4.556, 4.218, 5.011], [4.557, 10.032, 5.045], [1.519, 4.218, 5.016], [1.517, 10.036, 5.051], [3.043, 3.036, 6.85], [6.07, 3.036, 6.851], [3.042, 8.858, 6.891], [0.005, 8.86, 6.89], [6.077, 5.66, 6.896], [3.043, 5.659, 6.896], [3.048, 11.458, 6.972], [6.068, 11.46, 6.979], [1.52, 4.461, 6.984], [4.56, 4.458, 6.983], [4.559, 10.245, 7.087], [1.521, 10.259, 7.089], [3.054, 1.454, 7.836], [3.047, 7.247, 7.828], [0.005, 7.247, 7.828], [6.049, 1.456, 7.844], [1.517, 1.467, 8.845], [1.526, 7.209, 8.84], [4.565, 7.204, 8.847], [1.516, 4.333, 8.889], [4.562, 4.325, 8.899], [4.547, 1.493, 8.924], [4.564, 10.209, 9.054], [1.524, 10.219, 9.056], [3.04, 4.39, 9.904], [6.076, 4.382, 9.921], [0.003, 10.165, 10.124], [3.047, 10.167, 10.121], [1.509, 1.444, 10.73], [1.531, 7.276, 10.782], [4.571, 7.274, 10.795], [3.049, 8.476, 10.834], [0.015, 8.476, 10.838], [4.549, 1.553, 10.882], [3.052, 5.888, 10.966], [0.048, 2.784, 10.874], [0.012, 5.885, 10.975], [2.947, 2.817, 10.9], [3.026, 0.199, 11.086], [0.006, 0.188, 11.102], [1.582, 3.955, 12.542], [4.577, 7.012, 12.759], [1.543, 7.072, 12.789], [4.574, 9.84, 12.831], [1.544, 9.873, 12.863], [4.578, 1.762, 12.952], [1.543, 1.878, 13.034], [0.044, 5.856, 13.748], [3.056, 5.864, 13.75], [4.594, 11.488, 13.766], [1.54, 11.528, 13.803], [4.595, 4.184, 13.899], [4.586, 8.508, 14.252], [-0.024, 2.669, 14.299], [1.545, 8.516, 14.25], [3.13, 2.658, 14.312], [0.033, 0.646, 15.175], [3.063, 0.632, 15.168], [1.547, 6.378, 15.199], [4.587, 6.469, 15.234], [4.587, 4.476, 16.144], [0.03, 10.272, 16.192], [3.066, 10.272, 16.192], [1.548, 4.394, 16.146], [4.586, 1.327, 16.546], [3.051, 7.112, 16.603], [0.045, 7.113, 16.602], [1.548, 1.299, 16.578], [1.548, 10.944, 17.579], [4.586, 10.941, 17.568], [0.028, 5.122, 17.561], [3.069, 5.122, 17.56], [3.071, 3.132, 18.529], [0.025, 3.131, 18.529], [1.548, 8.943, 18.539], [4.586, 8.934, 18.528], [3.071, 11.639, 18.96], [0.024, 11.64, 18.961], [1.548, 5.809, 18.97], [4.587, 5.817, 18.981], [0.028, 9.637, 19.908], [3.068, 9.637, 19.909], [4.586, 3.802, 19.927], [1.548, 3.8, 19.925], [1.548, 1.797, 20.895], [4.586, 1.795, 20.897], [0.03, 7.623, 20.878], [3.066, 7.623, 20.878], [1.548, 10.319, 21.31], [4.586, 10.305, 21.31], [0.03, 4.48, 21.328], [3.067, 4.48, 21.328], [4.586, 8.319, 22.248], [1.548, 8.322, 22.251], [3.067, 2.481, 22.293], [0.029, 2.481, 22.293]]}}, {"contact_face": "(10-11)", "contact_strains_percent": [3.2, -2.3], "area_angstrom2": 70.6, "formula": "C20Ga70O114Ta48", "electron_barrier_eV": 0.43, "hole_barrier_eV": 3.76, "interface_energy_J_per_m2": -0.17, "k_mesh": [4, 2, 1], "largest_force_eV_per_angstrom": 0.065, "relaxation_settled": true, "thickest_mixed_layer_angstrom": 0.0, "contact_atoms": 68, "contact_atoms_over_3.6_angstrom_from_the_semiconductors": 40, "structure_from_the_learned_potential": {"lattice_angstrom": [[6.077, 0.0, 0.0], [0.0, 11.616, 0.0], [-3.033, 2.205, 41.529]], "species": ["Ta", "Ta", "Ta", "Ta", "Ta", "Ta", "Ta", "Ta", "C", "C", "C", "C", "Ta", "Ta", "Ta", "Ta", "Ta", "Ta", "Ta", "Ta", "O", "O", "O", "O", "O", "O", "O", "Ga", "Ga", "Ga", "O", "O", "O", "Ga", "O", "O", "O", "O", "O", "O", "O", "Ga", "Ga", "Ga", "Ga", "Ga", "Ga", "Ga", "O", "O", "O", "O", "O", "O", "O", "O", "Ga", "Ga", "Ga", "Ga", "Ga", "Ga", "Ga", "Ga", "O", "O", "O", "O", "O", "O", "O", "O", "O", "O", "O", "O", "O", "O", "O", "O", "Ga", "Ga", "Ga", "Ga", "Ga", "Ga", "Ga", "Ga", "O", "O", "O", "O", "O", "O", "O", "O", "Ga", "Ga", "Ga", "Ga", "Ga", "Ga", "Ga", "Ga", "O", "O", "O", "O", "O", "O", "O", "O", "O", "O", "O", "O", "O", "O", "O", "O", "Ga", "Ga", "Ga", "Ga", "Ga", "Ga", "Ga", "Ga", "O", "O", "O", "O", "O", "O", "O", "O", "Ga", "Ga", "Ga", "Ga", "Ga", "Ga", "Ga", "Ga", "O", "O", "O", "O", "O", "O", "O", "O", "O", "O", "O", "O", "O", "O", "O", "O", "Ga", "Ga", "Ga", "Ga", "Ga", "Ga", "Ga", "Ga", "O", "O", "O", "O", "O", "O", "O", "O", "Ga", "Ga", "Ga", "Ga", "Ga", "Ga", "Ga", "O", "O", "O", "O", "O", "O", "O", "Ga", "O", "O", "O", "Ga", "Ga", "Ga", "O", "O", "O", "O", "O", "O", "O", "Ta", "Ta", "Ta", "Ta", "Ta", "Ta", "Ta", "Ta", "C", "C", "C", "C", "Ta", "Ta", "Ta", "Ta", "Ta", "Ta", "Ta", "Ta", "C", "C", "C", "C", "Ta", "Ta", "Ta", "Ta", "Ta", "Ta", "Ta", "Ta", "C", "C", "C", "C", "Ta", "Ta", "Ta", "Ta", "Ta", "Ta", "Ta", "Ta", "C", "C", "C", "C"], "cartesian_positions_angstrom": [[5.956, 10.264, -17.557], [2.929, 10.269, -17.548], [4.436, 4.432, -17.431], [1.4, 4.418, -17.416], [4.449, 7.601, -17.005], [1.41, 7.594, -17.001], [2.925, 1.814, -16.987], [5.938, 1.814, -16.967], [1.413, 9.636, -16.143], [4.451, 9.638, -16.146], [5.93, 3.825, -15.956], [2.942, 3.812, -15.95], [1.384, 0.046, -15.269], [4.454, 0.022, -15.126], [5.961, 5.821, -15.152], [2.948, 5.807, -15.143], [2.946, 8.995, -14.754], [5.973, 9.024, -14.742], [1.363, 3.019, -14.593], [4.446, 2.958, -14.502], [6.036, 10.903, -14.012], [2.836, 10.851, -13.959], [4.242, 1.204, -13.558], [6.019, 3.125, -13.193], [2.828, 3.178, -13.201], [5.999, 5.945, -13.188], [2.96, 5.936, -13.185], [2.385, 1.134, -12.997], [4.483, 7.142, -12.862], [1.449, 7.14, -12.853], [6.022, 8.494, -12.782], [2.976, 8.476, -12.776], [1.861, 1.416, -11.231], [5.95, 3.118, -11.021], [4.47, 4.338, -11.004], [1.449, 7.309, -10.986], [4.604, 1.76, -10.992], [4.503, 7.387, -10.984], [1.473, 4.149, -10.947], [1.535, 10.03, -10.929], [4.571, 10.101, -10.925], [3.057, 3.03, -10.819], [6.068, 8.898, -10.813], [3.066, 8.902, -10.812], [4.624, 0.152, -10.064], [1.604, 0.01, -9.993], [1.464, 5.735, -9.97], [4.504, 5.833, -9.933], [0.066, 0.113, -9.038], [3.121, 0.077, -9.001], [-0.004, 2.916, -8.989], [2.975, 5.847, -8.96], [6.035, 5.858, -8.961], [3.013, 2.894, -8.917], [6.076, 8.679, -8.919], [3.044, 8.669, -8.918], [4.567, 2.917, -7.902], [1.48, 2.924, -7.882], [1.523, 8.717, -7.857], [4.562, 8.733, -7.848], [0.025, 11.568, -7.052], [3.068, 11.564, -7.046], [6.052, 5.732, -7.012], [3.013, 5.722, -7.012], [1.543, 10.355, -7.049], [4.537, 4.521, -7.008], [4.589, 10.352, -7.015], [1.49, 4.524, -6.989], [4.579, 1.347, -6.904], [1.524, 1.345, -6.902], [4.544, 7.145, -6.888], [1.508, 7.146, -6.88], [-0.011, 5.96, -5.056], [0.011, 0.149, -5.069], [3.032, 5.958, -5.058], [3.046, 0.149, -5.072], [0.0, 8.578, -4.931], [0.0, 2.77, -4.931], [3.038, 8.578, -4.931], [3.038, 2.77, -4.931], [1.519, 7.369, -4.864], [1.519, 1.561, -4.864], [4.557, 7.369, -4.864], [4.557, 1.561, -4.864], [0.0, 4.38, -4.054], [0.0, 10.188, -4.054], [3.038, 4.38, -4.054], [3.038, 10.188, -4.054], [1.519, 4.423, -3.02], [1.519, 10.231, -3.02], [4.557, 4.423, -3.02], [4.557, 10.231, -3.02], [1.519, 7.234, -2.931], [1.519, 1.426, -2.931], [4.557, 7.234, -2.931], [4.557, 1.426, -2.931], [3.038, 7.276, -1.897], [3.038, 1.469, -1.897], [0.0, 7.276, -1.897], [0.0, 1.469, -1.897], [1.519, 4.288, -1.087], [1.519, 10.096, -1.087], [4.557, 4.288, -1.087], [4.557, 10.096, -1.087], [3.038, 3.079, -1.02], [3.038, 8.886, -1.02], [0.0, 3.079, -1.02], [0.0, 8.886, -1.02], [3.038, 5.69, -0.913], [3.038, 11.498, -0.913], [0.0, 5.69, -0.913], [0.0, 11.498, -0.913], [1.519, 4.504, 0.913], [1.519, 10.312, 0.913], [4.557, 4.504, 0.913], [4.557, 10.312, 0.913], [1.519, 7.116, 1.02], [1.519, 1.308, 1.02], [4.557, 7.116, 1.02], [4.557, 1.308, 1.02], [3.038, 5.907, 1.087], [3.038, 0.099, 1.087], [0.0, 5.907, 1.087], [0.0, 0.099, 1.087], [1.519, 2.918, 1.897], [1.519, 8.726, 1.897], [4.557, 2.918, 1.897], [4.557, 8.726, 1.897], [3.038, 2.961, 2.931], [3.038, 8.769, 2.931], [0.0, 2.961, 2.931], [0.0, 8.769, 2.931], [3.038, 5.772, 3.02], [3.038, 11.58, 3.02], [0.0, 5.772, 3.02], [0.0, 11.58, 3.02], [4.557, 5.814, 4.054], [4.557, 0.006, 4.054], [1.519, 5.814, 4.054], [1.519, 0.006, 4.054], [3.038, 2.826, 4.864], [3.038, 8.634, 4.864], [0.0, 2.826, 4.864], [0.0, 8.634, 4.864], [4.557, 1.616, 4.931], [4.557, 7.424, 4.931], [1.519, 1.616, 4.931], [1.519, 7.424, 4.931], [4.546, 4.234, 5.056], [4.567, 10.045, 5.069], [1.513, 4.236, 5.058], [1.527, 10.045, 5.073], [6.065, 3.049, 6.88], [3.025, 3.048, 6.89], [0.004, 8.849, 6.903], [3.059, 8.848, 6.905], [6.046, 5.67, 6.991], [3.067, 11.457, 7.017], [3.017, 5.673, 7.011], [0.021, 11.455, 7.051], [4.532, 4.463, 7.01], [1.493, 4.473, 7.011], [1.546, 10.247, 7.046], [4.58, 10.243, 7.051], [3.044, 1.462, 7.85], [0.005, 1.478, 7.858], [6.038, 7.271, 7.883], [3.051, 7.278, 7.902], [1.526, 1.522, 8.919], [4.558, 1.512, 8.92], [1.496, 7.298, 8.915], [4.516, 4.333, 8.959], [1.454, 4.345, 8.959], [4.555, 7.278, 8.992], [1.596, 10.116, 9.001], [4.618, 10.082, 9.037], [2.984, 4.366, 9.929], [6.021, 4.461, 9.969], [0.079, 10.186, 9.993], [3.1, 10.043, 10.065], [1.545, 1.294, 10.813], [4.548, 1.296, 10.814], [1.538, 7.166, 10.817], [3.05, 0.092, 10.929], [0.015, 0.163, 10.935], [6.032, 6.043, 10.95], [2.986, 2.807, 10.977], [3.081, 8.436, 10.992], [6.009, 2.884, 10.985], [2.951, 5.856, 11.004], [4.432, 7.078, 11.027], [0.335, 8.776, 11.226], [1.462, 1.725, 12.778], [4.503, 1.707, 12.784], [6.006, 3.061, 12.851], [2.964, 3.062, 12.853], [0.857, 9.061, 12.99], [1.436, 4.264, 13.181], [4.474, 4.256, 13.185], [1.304, 7.018, 13.204], [4.497, 7.074, 13.19], [2.715, 8.993, 13.556], [1.316, 10.968, 13.957], [4.509, 10.912, 14.009], [2.917, 7.235, 14.504], [5.912, 7.173, 14.59], [4.454, 1.174, 14.741], [1.423, 1.207, 14.755], [1.424, 4.389, 15.14], [4.438, 4.375, 15.15], [2.929, 10.176, 15.12], [5.941, 10.147, 15.257], [1.419, 6.385, 15.951], [4.408, 6.372, 15.957], [2.929, 0.555, 16.141], [5.967, 0.557, 16.142], [4.419, 8.384, 16.966], [1.407, 8.383, 16.984], [5.967, 2.604, 17.0], [2.929, 2.595, 17.002], [5.958, 5.779, 17.414], [2.917, 5.765, 17.429], [1.41, 11.544, 17.544], [4.436, 11.548, 17.553], [5.955, 7.742, 18.397], [2.917, 7.743, 18.403], [1.406, 1.962, 18.442], [4.448, 1.963, 18.443], [4.442, 3.986, 19.329], [1.404, 3.985, 19.33], [5.96, 9.728, 19.346], [2.923, 9.731, 19.353], [4.439, 7.072, 19.805], [1.399, 7.071, 19.81], [5.964, 1.31, 19.855], [2.925, 1.308, 19.855], [1.404, 9.069, 20.769], [4.446, 9.066, 20.77], [2.926, 3.331, 20.76], [5.961, 3.332, 20.76], [5.958, 5.331, 21.719], [2.922, 5.329, 21.721], [1.407, 11.092, 21.674], [4.448, 11.09, 21.673], [5.964, 8.415, 22.197], [2.926, 8.417, 22.198], [1.405, 2.672, 22.175], [4.443, 2.674, 22.184], [2.934, 10.436, 23.086], [5.967, 10.437, 23.088], [4.439, 4.659, 23.132], [1.402, 4.658, 23.126]]}, "structure_relaxed_in_r2scan": {"lattice_angstrom": [[6.077, 0.0, 0.0], [0.0, 11.616, 0.0], [-3.038, 2.249, 41.503]], "species": ["Ta", "Ta", "Ta", "Ta", "Ta", "Ta", "Ta", "Ta", "C", "C", "C", "C", "Ta", "Ta", "Ta", "Ta", "Ta", "Ta", "Ta", "Ta", "O", "O", "O", "O", "O", "O", "O", "Ga", "Ga", "Ga", "O", "O", "O", "Ga", "O", "O", "O", "O", "O", "O", "O", "Ga", "Ga", "Ga", "Ga", "Ga", "Ga", "Ga", "O", "O", "O", "O", "O", "O", "O", "O", "Ga", "Ga", "Ga", "Ga", "Ga", "Ga", "Ga", "Ga", "O", "O", "O", "O", "O", "O", "O", "O", "O", "O", "O", "O", "O", "O", "O", "O", "Ga", "Ga", "Ga", "Ga", "Ga", "Ga", "Ga", "Ga", "O", "O", "O", "O", "O", "O", "O", "O", "Ga", "Ga", "Ga", "Ga", "Ga", "Ga", "Ga", "Ga", "O", "O", "O", "O", "O", "O", "O", "O", "O", "O", "O", "O", "O", "O", "O", "O", "Ga", "Ga", "Ga", "Ga", "Ga", "Ga", "Ga", "Ga", "O", "O", "O", "O", "O", "O", "O", "O", "Ga", "Ga", "Ga", "Ga", "Ga", "Ga", "Ga", "Ga", "O", "O", "O", "O", "O", "O", "O", "O", "O", "O", "O", "O", "O", "O", "O", "O", "Ga", "Ga", "Ga", "Ga", "Ga", "Ga", "Ga", "Ga", "O", "O", "O", "O", "O", "O", "O", "O", "Ga", "Ga", "Ga", "Ga", "Ga", "Ga", "Ga", "O", "O", "O", "O", "O", "O", "O", "Ga", "O", "O", "O", "Ga", "Ga", "Ga", "O", "O", "O", "O", "O", "O", "O", "Ta", "Ta", "Ta", "Ta", "Ta", "Ta", "Ta", "Ta", "C", "C", "C", "C", "Ta", "Ta", "Ta", "Ta", "Ta", "Ta", "Ta", "Ta", "C", "C", "C", "C", "Ta", "Ta", "Ta", "Ta", "Ta", "Ta", "Ta", "Ta", "C", "C", "C", "C", "Ta", "Ta", "Ta", "Ta", "Ta", "Ta", "Ta", "Ta", "C", "C", "C", "C"], "cartesian_positions_angstrom": [[5.959, 10.21, -17.505], [2.927, 10.21, -17.497], [4.439, 4.375, -17.446], [1.404, 4.379, -17.426], [4.442, 7.521, -16.996], [1.403, 7.509, -16.952], [2.925, 1.738, -16.993], [5.951, 1.74, -16.99], [1.407, 9.571, -16.099], [4.448, 9.58, -16.098], [5.938, 3.739, -15.99], [2.932, 3.73, -15.994], [1.383, 0.013, -15.232], [4.45, 0.026, -15.13], [5.924, 5.687, -15.082], [2.974, 5.655, -15.058], [2.946, 8.939, -14.695], [5.96, 8.98, -14.69], [1.372, 2.968, -14.618], [4.446, 2.911, -14.56], [6.02, 10.847, -14.0], [2.88, 10.782, -13.97], [4.271, 1.156, -13.53], [6.022, 3.118, -13.182], [2.838, 3.136, -13.2], [6.015, 5.952, -13.106], [2.935, 5.94, -13.096], [2.402, 1.116, -12.986], [4.48, 7.122, -12.883], [1.443, 7.098, -12.786], [6.069, 8.487, -12.731], [2.945, 8.465, -12.726], [1.855, 1.434, -11.196], [5.946, 3.124, -11.171], [4.469, 4.328, -10.98], [1.46, 7.323, -10.9], [4.608, 1.765, -10.957], [4.51, 7.403, -10.958], [1.465, 4.142, -10.914], [1.533, 10.026, -10.869], [4.563, 10.094, -10.882], [3.052, 3.026, -10.827], [6.064, 8.884, -10.799], [3.059, 8.879, -10.795], [4.621, 0.154, -10.059], [1.598, 0.025, -9.984], [1.459, 5.723, -9.944], [4.503, 5.836, -9.943], [0.059, 0.107, -9.009], [3.118, 0.082, -8.977], [-0.004, 2.922, -8.96], [2.983, 5.834, -8.938], [6.023, 5.854, -8.934], [3.015, 2.909, -8.899], [6.071, 8.691, -8.884], [3.046, 8.677, -8.882], [4.573, 2.922, -7.91], [1.476, 2.929, -7.888], [1.52, 8.724, -7.85], [4.56, 8.74, -7.834], [0.023, 11.574, -7.052], [3.066, 11.569, -7.046], [6.05, 5.722, -7.008], [3.015, 5.715, -7.009], [1.54, 10.355, -7.008], [4.534, 4.513, -6.962], [4.586, 10.355, -6.975], [1.492, 4.521, -6.952], [4.574, 1.348, -6.879], [1.526, 1.347, -6.877], [4.544, 7.145, -6.861], [1.507, 7.145, -6.858], [-0.009, 5.967, -5.031], [0.009, 0.156, -5.043], [3.031, 5.965, -5.033], [3.046, 0.156, -5.046], [0.0, 8.578, -4.931], [0.0, 2.77, -4.931], [3.038, 8.578, -4.931], [3.038, 2.77, -4.931], [1.519, 7.369, -4.864], [1.519, 1.561, -4.864], [4.557, 7.369, -4.864], [4.557, 1.561, -4.864], [0.0, 4.38, -4.054], [0.0, 10.188, -4.054], [3.038, 4.38, -4.054], [3.038, 10.188, -4.054], [1.519, 4.423, -3.02], [1.519, 10.231, -3.02], [4.557, 4.423, -3.02], [4.557, 10.231, -3.02], [1.519, 7.234, -2.931], [1.519, 1.426, -2.931], [4.557, 7.234, -2.931], [4.557, 1.426, -2.931], [3.038, 7.276, -1.897], [3.038, 1.469, -1.897], [0.0, 7.276, -1.897], [0.0, 1.469, -1.897], [1.519, 4.288, -1.087], [1.519, 10.096, -1.087], [4.557, 4.288, -1.087], [4.557, 10.096, -1.087], [3.038, 3.079, -1.02], [3.038, 8.886, -1.02], [0.0, 3.079, -1.02], [0.0, 8.886, -1.02], [3.038, 5.69, -0.913], [3.038, 11.498, -0.913], [0.0, 5.69, -0.913], [0.0, 11.498, -0.913], [1.519, 4.504, 0.913], [1.519, 10.312, 0.913], [4.557, 4.504, 0.913], [4.557, 10.312, 0.913], [1.519, 7.116, 1.02], [1.519, 1.308, 1.02], [4.557, 7.116, 1.02], [4.557, 1.308, 1.02], [3.038, 5.907, 1.087], [3.038, 0.099, 1.087], [0.0, 5.907, 1.087], [0.0, 0.099, 1.087], [1.519, 2.918, 1.897], [1.519, 8.726, 1.897], [4.557, 2.918, 1.897], [4.557, 8.726, 1.897], [3.038, 2.961, 2.931], [3.038, 8.769, 2.931], [0.0, 2.961, 2.931], [0.0, 8.769, 2.931], [3.038, 5.772, 3.02], [3.038, 11.58, 3.02], [0.0, 5.772, 3.02], [0.0, 11.58, 3.02], [4.557, 5.814, 4.054], [4.557, 0.006, 4.054], [1.519, 5.814, 4.054], [1.519, 0.006, 4.054], [3.038, 2.826, 4.864], [3.038, 8.634, 4.864], [0.0, 2.826, 4.864], [0.0, 8.634, 4.864], [4.557, 1.616, 4.931], [4.557, 7.424, 4.931], [1.519, 1.616, 4.931], [1.519, 7.424, 4.931], [4.547, 4.228, 5.031], [4.566, 10.038, 5.042], [1.513, 4.229, 5.033], [1.526, 10.038, 5.045], [6.065, 3.05, 6.856], [3.025, 3.053, 6.864], [0.007, 8.85, 6.878], [3.055, 8.847, 6.88], [6.05, 5.678, 6.946], [3.066, 11.458, 6.978], [3.016, 5.677, 6.97], [0.021, 11.454, 7.004], [4.535, 4.474, 7.008], [1.493, 4.48, 7.01], [1.547, 10.242, 7.045], [4.579, 10.238, 7.052], [3.041, 1.457, 7.837], [0.002, 1.47, 7.844], [6.034, 7.266, 7.888], [3.054, 7.273, 7.91], [1.523, 1.516, 8.881], [4.556, 1.504, 8.882], [1.496, 7.286, 8.899], [4.516, 4.338, 8.934], [1.454, 4.358, 8.939], [4.554, 7.275, 8.961], [1.596, 10.11, 8.976], [4.618, 10.086, 9.008], [2.986, 4.368, 9.923], [6.018, 4.459, 9.965], [0.078, 10.17, 9.987], [3.102, 10.038, 10.055], [1.54, 1.315, 10.794], [4.545, 1.311, 10.797], [1.532, 7.168, 10.826], [3.044, 0.1, 10.87], [0.013, 0.168, 10.877], [6.024, 6.05, 10.918], [2.991, 2.795, 10.925], [3.09, 8.426, 10.953], [6.018, 2.863, 10.935], [2.95, 5.866, 10.976], [4.429, 7.069, 11.171], [0.334, 8.758, 11.196], [1.474, 1.727, 12.728], [4.499, 1.709, 12.729], [6.0, 3.074, 12.835], [2.961, 3.092, 12.836], [0.879, 9.076, 12.987], [1.427, 4.253, 13.091], [4.484, 4.242, 13.102], [1.319, 7.054, 13.202], [4.501, 7.076, 13.182], [2.748, 9.038, 13.527], [1.359, 11.029, 13.974], [4.503, 10.962, 13.997], [2.926, 7.283, 14.559], [5.929, 7.224, 14.619], [4.462, 1.21, 14.688], [1.405, 1.258, 14.7], [1.443, 4.543, 15.053], [4.413, 4.513, 15.079], [2.931, 10.167, 15.128], [5.942, 10.178, 15.236], [1.412, 6.465, 15.995], [4.418, 6.455, 15.992], [2.927, 0.612, 16.088], [5.965, 0.624, 16.111], [4.431, 8.452, 16.99], [1.405, 8.457, 16.994], [5.965, 2.687, 16.966], [2.924, 2.677, 16.979], [5.96, 5.815, 17.43], [2.919, 5.817, 17.445], [1.41, 11.6, 17.498], [4.438, 11.599, 17.503], [5.957, 7.785, 18.41], [2.918, 7.782, 18.418], [1.404, 2.002, 18.395], [4.444, 2.005, 18.391], [4.44, 3.997, 19.32], [1.403, 3.996, 19.318], [5.958, 9.777, 19.352], [2.923, 9.774, 19.357], [4.441, 7.108, 19.827], [1.4, 7.109, 19.827], [5.958, 1.332, 19.817], [2.923, 1.32, 19.821], [1.402, 9.105, 20.765], [4.441, 9.102, 20.767], [2.922, 3.34, 20.738], [5.96, 3.34, 20.737], [5.958, 5.333, 21.677], [2.922, 5.337, 21.677], [1.404, 11.124, 21.682], [4.443, 11.113, 21.685], [5.961, 8.448, 22.187], [2.921, 8.446, 22.182], [1.405, 2.666, 22.148], [4.443, 2.671, 22.151], [2.926, 10.442, 23.108], [5.959, 10.442, 23.109], [4.439, 4.661, 23.095], [1.4, 4.66, 23.086]]}}, {"contact_face": "(01-11)", "contact_strains_percent": [3.2, -2.3], "area_angstrom2": 70.6, "formula": "C24Ga67O103Ta48", "electron_barrier_eV": 0.06, "hole_barrier_eV": 4.13, "interface_energy_J_per_m2": 1.19, "rough_electron_barriers_at_the_semiconductors_upper_and_lower_faces_from_the_field_in_its_middle_eV": [0.32, -0.2], "k_mesh": [4, 2, 1], "largest_force_eV_per_angstrom": 0.083, "relaxation_settled": true, "thickest_mixed_layer_angstrom": 0.0, "contact_atoms": 72, "contact_atoms_over_3.6_angstrom_from_the_semiconductors": 48, "structure_from_the_learned_potential": {"lattice_angstrom": [[6.077, 0.0, 0.0], [0.0, 11.616, 0.0], [0.753, -1.705, 40.235]], "species": ["Ta", "Ta", "Ta", "Ta", "C", "C", "C", "C", "Ta", "Ta", "Ta", "Ta", "Ta", "Ta", "Ta", "Ta", "C", "C", "C", "Ta", "Ta", "C", "Ta", "Ta", "O", "O", "O", "O", "O", "Ga", "Ga", "Ga", "O", "O", "O", "O", "O", "O", "O", "O", "O", "O", "Ga", "Ga", "Ga", "Ga", "Ga", "Ga", "Ga", "Ga", "O", "O", "O", "O", "O", "O", "O", "O", "Ga", "Ga", "Ga", "Ga", "Ga", "Ga", "Ga", "Ga", "O", "O", "O", "O", "O", "O", "O", "O", "O", "O", "O", "O", "O", "O", "O", "O", "Ga", "Ga", "Ga", "Ga", "Ga", "Ga", "Ga", "Ga", "O", "O", "O", "O", "O", "O", "O", "O", "Ga", "Ga", "Ga", "Ga", "Ga", "Ga", "Ga", "Ga", "O", "O", "O", "O", "O", "O", "O", "O", "O", "O", "O", "O", "O", "O", "O", "O", "Ga", "Ga", "Ga", "Ga", "Ga", "Ga", "Ga", "Ga", "O", "O", "O", "O", "O", "O", "O", "O", "Ga", "Ga", "Ga", "Ga", "Ga", "Ga", "Ga", "Ga", "O", "O", "O", "O", "O", "O", "O", "O", "O", "O", "O", "O", "O", "O", "O", "O", "Ga", "Ga", "Ga", "Ga", "Ga", "Ga", "Ga", "Ga", "O", "O", "O", "O", "O", "O", "O", "O", "Ga", "Ga", "Ga", "Ga", "Ga", "Ga", "Ga", "Ga", "O", "O", "O", "O", "O", "O", "O", "O", "Ta", "Ta", "Ta", "Ta", "C", "C", "C", "C", "Ta", "Ta", "Ta", "Ta", "Ta", "Ta", "Ta", "Ta", "C", "C", "C", "C", "Ta", "Ta", "Ta", "Ta", "Ta", "Ta", "Ta", "Ta", "C", "C", "C", "C", "Ta", "Ta", "Ta", "Ta", "Ta", "Ta", "Ta", "Ta", "C", "C", "C", "C", "Ta", "Ta", "Ta", "Ta"], "cartesian_positions_angstrom": [[3.016, 4.196, -17.789], [6.057, 4.196, -17.787], [1.536, 10.05, -17.724], [4.574, 10.051, -17.724], [1.5, 5.788, -17.671], [4.539, 5.767, -17.65], [0.014, -0.026, -17.537], [3.052, -0.025, -17.537], [6.047, 7.347, -17.523], [3.03, 7.347, -17.522], [4.568, 1.531, -17.406], [1.53, 1.526, -17.397], [1.51, 5.638, -15.534], [4.547, 5.63, -15.505], [6.059, 11.463, -15.243], [3.066, 11.463, -15.244], [3.03, 7.074, -15.261], [6.067, 7.073, -15.259], [4.561, 1.434, -15.203], [1.511, 8.603, -15.208], [4.549, 8.608, -15.203], [1.524, 1.396, -15.171], [0.032, 2.951, -15.114], [3.01, 2.953, -15.116], [3.028, 9.612, -14.316], [-0.006, 9.612, -14.316], [1.519, 4.128, -14.298], [6.068, 0.177, -13.126], [3.061, 0.173, -13.125], [4.558, 4.363, -13.067], [1.528, 1.209, -12.944], [4.562, 1.273, -12.86], [5.891, 2.801, -12.88], [3.219, 2.796, -12.88], [4.558, 4.354, -11.119], [1.519, 1.571, -11.064], [4.559, 7.508, -11.074], [1.521, 7.488, -11.03], [1.518, 9.985, -10.97], [4.558, 1.603, -10.948], [1.519, 4.231, -10.966], [4.557, 9.994, -10.94], [0.039, 2.999, -10.848], [2.999, 2.999, -10.848], [3.035, 8.75, -10.738], [0.003, 8.75, -10.738], [1.521, 5.884, -10.083], [4.559, 5.974, -10.05], [1.521, 11.56, -10.017], [4.559, -0.043, -9.986], [3.043, 5.861, -9.05], [6.076, 5.861, -9.049], [3.028, 0.069, -9.0], [0.014, 0.069, -9.0], [6.069, 2.905, -8.957], [3.046, 2.905, -8.957], [6.074, 8.702, -8.84], [3.041, 8.702, -8.84], [1.519, 2.935, -7.886], [4.558, 2.927, -7.874], [1.519, 8.738, -7.799], [4.558, 8.746, -7.792], [3.039, 5.748, -7.055], [6.076, 5.748, -7.055], [3.034, 11.573, -7.032], [0.005, 11.573, -7.032], [1.52, 4.545, -7.042], [4.558, 4.541, -7.034], [4.558, 10.377, -6.99], [1.52, 10.366, -6.982], [1.52, 1.362, -6.91], [4.558, 1.352, -6.908], [1.52, 7.133, -6.888], [4.558, 7.136, -6.89], [0.0, 5.954, -5.073], [0.002, 0.158, -5.064], [3.039, 5.954, -5.073], [3.038, 0.158, -5.064], [0.0, 8.578, -4.931], [0.0, 2.77, -4.931], [3.038, 8.578, -4.931], [3.038, 2.77, -4.931], [1.519, 7.369, -4.864], [1.519, 1.561, -4.864], [4.557, 7.369, -4.864], [4.557, 1.561, -4.864], [0.0, 4.38, -4.054], [0.0, 10.188, -4.054], [3.038, 4.38, -4.054], [3.038, 10.188, -4.054], [1.519, 4.423, -3.02], [1.519, 10.231, -3.02], [4.557, 4.423, -3.02], [4.557, 10.231, -3.02], [1.519, 7.234, -2.931], [1.519, 1.426, -2.931], [4.557, 7.234, -2.931], [4.557, 1.426, -2.931], [3.038, 7.276, -1.897], [3.038, 1.469, -1.897], [0.0, 7.276, -1.897], [0.0, 1.469, -1.897], [1.519, 4.288, -1.087], [1.519, 10.096, -1.087], [4.557, 4.288, -1.087], [4.557, 10.096, -1.087], [3.038, 3.079, -1.02], [3.038, 8.886, -1.02], [0.0, 3.079, -1.02], [0.0, 8.886, -1.02], [3.038, 5.69, -0.913], [3.038, 11.498, -0.913], [0.0, 5.69, -0.913], [0.0, 11.498, -0.913], [1.519, 4.504, 0.913], [1.519, 10.312, 0.913], [4.557, 4.504, 0.913], [4.557, 10.312, 0.913], [1.519, 7.116, 1.02], [1.519, 1.308, 1.02], [4.557, 7.116, 1.02], [4.557, 1.308, 1.02], [3.038, 5.907, 1.087], [3.038, 0.099, 1.087], [0.0, 5.907, 1.087], [0.0, 0.099, 1.087], [1.519, 2.918, 1.897], [1.519, 8.726, 1.897], [4.557, 2.918, 1.897], [4.557, 8.726, 1.897], [3.038, 2.961, 2.931], [3.038, 8.769, 2.931], [0.0, 2.961, 2.931], [0.0, 8.769, 2.931], [3.038, 5.772, 3.02], [3.038, 11.58, 3.02], [0.0, 5.772, 3.02], [0.0, 11.58, 3.02], [4.557, 5.814, 4.054], [4.557, 0.006, 4.054], [1.519, 5.814, 4.054], [1.519, 0.006, 4.054], [3.038, 2.826, 4.864], [3.038, 8.634, 4.864], [0.0, 2.826, 4.864], [0.0, 8.634, 4.864], [4.557, 1.616, 4.931], [4.557, 7.424, 4.931], [1.519, 1.616, 4.931], [1.519, 7.424, 4.931], [4.545, 4.238, 5.076], [4.571, 10.046, 5.076], [1.507, 4.238, 5.075], [1.533, 10.046, 5.076], [6.056, 3.047, 6.914], [3.018, 3.047, 6.914], [3.058, 8.855, 6.914], [0.02, 8.856, 6.914], [3.077, 11.483, 7.03], [6.036, 5.675, 7.029], [0.039, 11.482, 7.03], [2.998, 5.675, 7.03], [4.517, 4.463, 7.024], [4.595, 10.271, 7.025], [1.479, 4.462, 7.024], [1.557, 10.27, 7.025], [3.053, 1.477, 7.9], [6.064, 7.285, 7.899], [0.015, 1.477, 7.9], [3.025, 7.284, 7.899], [1.429, 4.342, 8.98], [4.467, 4.342, 8.98], [4.649, 10.15, 8.98], [1.61, 10.15, 8.98], [1.507, 7.293, 8.986], [4.545, 7.293, 8.986], [1.533, 1.485, 8.987], [4.571, 1.485, 8.987], [5.986, 4.376, 9.978], [2.948, 4.376, 9.978], [3.13, 10.184, 9.979], [0.091, 10.184, 9.979], [4.538, 7.241, 10.921], [1.5, 7.241, 10.921], [1.541, 1.434, 10.922], [4.58, 1.434, 10.922], [5.96, 2.818, 10.986], [2.922, 2.818, 10.986], [0.117, 8.626, 10.986], [3.156, 8.626, 10.986], [5.964, 5.922, 11.002], [2.926, 5.923, 11.002], [3.155, 0.115, 11.004], [0.116, 0.115, 11.004], [5.668, 2.914, 13.171], [0.415, 8.721, 13.17], [2.63, 2.914, 13.171], [3.453, 8.721, 13.17], [4.126, 4.392, 13.208], [1.087, 4.392, 13.208], [1.955, 10.196, 13.207], [4.993, 10.196, 13.207], [5.612, 5.873, 13.327], [2.574, 5.873, 13.327], [0.466, 0.062, 13.327], [3.504, 0.062, 13.327], [0.953, 4.263, 15.466], [3.991, 4.263, 15.465], [2.084, 10.065, 15.466], [5.122, 10.066, 15.466], [2.46, 5.818, 15.546], [5.499, 5.818, 15.547], [3.612, 11.617, 15.546], [0.574, 11.617, 15.546], [5.151, 1.555, 15.694], [2.112, 1.555, 15.694], [0.918, 7.371, 15.7], [3.957, 7.371, 15.7], [2.371, 5.632, 17.753], [0.662, 11.423, 17.756], [5.409, 5.631, 17.754], [3.7, 11.423, 17.756], [0.841, 7.194, 17.913], [5.226, 1.366, 17.905], [3.88, 7.194, 17.913], [2.188, 1.366, 17.905], [3.71, 2.933, 18.057], [2.352, 8.757, 18.082], [0.673, 2.932, 18.058], [5.39, 8.757, 18.081], [0.799, 6.982, 20.11], [5.268, 1.141, 20.1], [3.838, 6.982, 20.11], [2.23, 1.139, 20.104], [5.348, 8.542, 20.293], [3.753, 2.706, 20.25], [2.31, 8.54, 20.295], [0.716, 2.706, 20.251], [2.238, 4.282, 20.403], [0.782, 10.104, 20.475], [5.276, 4.277, 20.405], [3.819, 10.104, 20.475]]}, "structure_relaxed_in_r2scan": {"lattice_angstrom": [[6.077, 0.0, 0.0], [0.0, 11.616, 0.0], [0.753, -1.69, 40.224]], "species": ["Ta", "Ta", "Ta", "Ta", "C", "C", "C", "C", "Ta", "Ta", "Ta", "Ta", "Ta", "Ta", "Ta", "Ta", "C", "C", "C", "Ta", "Ta", "C", "Ta", "Ta", "O", "O", "O", "O", "O", "Ga", "Ga", "Ga", "O", "O", "O", "O", "O", "O", "O", "O", "O", "O", "Ga", "Ga", "Ga", "Ga", "Ga", "Ga", "Ga", "Ga", "O", "O", "O", "O", "O", "O", "O", "O", "Ga", "Ga", "Ga", "Ga", "Ga", "Ga", "Ga", "Ga", "O", "O", "O", "O", "O", "O", "O", "O", "O", "O", "O", "O", "O", "O", "O", "O", "Ga", "Ga", "Ga", "Ga", "Ga", "Ga", "Ga", "Ga", "O", "O", "O", "O", "O", "O", "O", "O", "Ga", "Ga", "Ga", "Ga", "Ga", "Ga", "Ga", "Ga", "O", "O", "O", "O", "O", "O", "O", "O", "O", "O", "O", "O", "O", "O", "O", "O", "Ga", "Ga", "Ga", "Ga", "Ga", "Ga", "Ga", "Ga", "O", "O", "O", "O", "O", "O", "O", "O", "Ga", "Ga", "Ga", "Ga", "Ga", "Ga", "Ga", "Ga", "O", "O", "O", "O", "O", "O", "O", "O", "O", "O", "O", "O", "O", "O", "O", "O", "Ga", "Ga", "Ga", "Ga", "Ga", "Ga", "Ga", "Ga", "O", "O", "O", "O", "O", "O", "O", "O", "Ga", "Ga", "Ga", "Ga", "Ga", "Ga", "Ga", "Ga", "O", "O", "O", "O", "O", "O", "O", "O", "Ta", "Ta", "Ta", "Ta", "C", "C", "C", "C", "Ta", "Ta", "Ta", "Ta", "Ta", "Ta", "Ta", "Ta", "C", "C", "C", "C", "Ta", "Ta", "Ta", "Ta", "Ta", "Ta", "Ta", "Ta", "C", "C", "C", "C", "Ta", "Ta", "Ta", "Ta", "Ta", "Ta", "Ta", "Ta", "C", "C", "C", "C", "Ta", "Ta", "Ta", "Ta"], "cartesian_positions_angstrom": [[3.031, 4.192, -17.788], [6.064, 4.19, -17.787], [1.526, 10.034, -17.708], [4.564, 10.036, -17.702], [1.509, 5.788, -17.657], [4.547, 5.769, -17.643], [0.004, -0.025, -17.525], [3.044, -0.025, -17.524], [6.056, 7.357, -17.503], [3.036, 7.358, -17.503], [4.56, 1.543, -17.407], [1.523, 1.542, -17.409], [1.51, 5.597, -15.521], [4.55, 5.638, -15.504], [6.067, 11.429, -15.253], [3.05, 11.429, -15.255], [3.016, 7.065, -15.24], [6.086, 7.066, -15.239], [4.559, 1.391, -15.192], [1.514, 8.577, -15.197], [4.554, 8.604, -15.178], [1.521, 1.355, -15.178], [0.019, 2.926, -15.13], [3.022, 2.926, -15.129], [3.032, 9.636, -14.278], [-0.004, 9.636, -14.276], [1.52, 4.111, -14.284], [6.064, 0.193, -13.085], [3.059, 0.192, -13.084], [4.557, 4.448, -13.103], [1.524, 1.219, -12.973], [4.56, 1.298, -12.889], [5.886, 2.832, -12.852], [3.226, 2.828, -12.852], [4.557, 4.317, -11.014], [1.52, 1.591, -11.043], [4.558, 7.511, -10.999], [1.519, 7.493, -10.991], [1.52, 9.981, -10.912], [4.559, 1.596, -10.926], [1.52, 4.235, -10.914], [4.558, 9.987, -10.89], [0.027, 3.005, -10.877], [3.012, 3.004, -10.876], [3.037, 8.753, -10.72], [0.002, 8.753, -10.72], [1.519, 5.881, -10.069], [4.558, 5.938, -10.038], [1.52, 11.594, -10.033], [4.558, -0.025, -9.996], [3.037, 5.884, -9.01], [6.078, 5.885, -9.01], [3.025, 0.053, -8.983], [0.014, 0.053, -8.983], [6.074, 2.901, -8.942], [3.041, 2.901, -8.941], [6.078, 8.713, -8.81], [3.038, 8.713, -8.81], [1.519, 2.936, -7.899], [4.558, 2.928, -7.895], [1.52, 8.748, -7.787], [4.558, 8.75, -7.788], [3.038, 5.743, -7.058], [6.077, 5.743, -7.058], [3.034, 11.574, -7.04], [0.005, 11.574, -7.04], [1.519, 4.537, -7.008], [4.558, 4.536, -7.011], [4.558, 10.374, -6.952], [1.519, 10.366, -6.936], [1.52, 1.362, -6.887], [4.558, 1.356, -6.888], [1.519, 7.14, -6.858], [4.558, 7.14, -6.861], [-0.001, 5.96, -5.049], [-0.0, 0.166, -5.042], [3.039, 5.96, -5.049], [3.038, 0.166, -5.042], [0.0, 8.578, -4.931], [0.0, 2.77, -4.931], [3.038, 8.578, -4.931], [3.038, 2.77, -4.931], [1.519, 7.369, -4.864], [1.519, 1.561, -4.864], [4.557, 7.369, -4.864], [4.557, 1.561, -4.864], [0.0, 4.38, -4.054], [0.0, 10.188, -4.054], [3.038, 4.38, -4.054], [3.038, 10.188, -4.054], [1.519, 4.423, -3.02], [1.519, 10.231, -3.02], [4.557, 4.423, -3.02], [4.557, 10.231, -3.02], [1.519, 7.234, -2.931], [1.519, 1.426, -2.931], [4.557, 7.234, -2.931], [4.557, 1.426, -2.931], [3.038, 7.276, -1.897], [3.038, 1.469, -1.897], [0.0, 7.276, -1.897], [0.0, 1.469, -1.897], [1.519, 4.288, -1.087], [1.519, 10.096, -1.087], [4.557, 4.288, -1.087], [4.557, 10.096, -1.087], [3.038, 3.079, -1.02], [3.038, 8.886, -1.02], [0.0, 3.079, -1.02], [0.0, 8.886, -1.02], [3.038, 5.69, -0.913], [3.038, 11.498, -0.913], [0.0, 5.69, -0.913], [0.0, 11.498, -0.913], [1.519, 4.504, 0.913], [1.519, 10.312, 0.913], [4.557, 4.504, 0.913], [4.557, 10.312, 0.913], [1.519, 7.116, 1.02], [1.519, 1.308, 1.02], [4.557, 7.116, 1.02], [4.557, 1.308, 1.02], [3.038, 5.907, 1.087], [3.038, 0.099, 1.087], [0.0, 5.907, 1.087], [0.0, 0.099, 1.087], [1.519, 2.918, 1.897], [1.519, 8.726, 1.897], [4.557, 2.918, 1.897], [4.557, 8.726, 1.897], [3.038, 2.961, 2.931], [3.038, 8.769, 2.931], [0.0, 2.961, 2.931], [0.0, 8.769, 2.931], [3.038, 5.772, 3.02], [3.038, 11.58, 3.02], [0.0, 5.772, 3.02], [0.0, 11.58, 3.02], [4.557, 5.814, 4.054], [4.557, 0.006, 4.054], [1.519, 5.814, 4.054], [1.519, 0.006, 4.054], [3.038, 2.826, 4.864], [3.038, 8.634, 4.864], [0.0, 2.826, 4.864], [0.0, 8.634, 4.864], [4.557, 1.616, 4.931], [4.557, 7.424, 4.931], [1.519, 1.616, 4.931], [1.519, 7.424, 4.931], [4.544, 4.229, 5.032], [4.571, 10.037, 5.032], [1.506, 4.229, 5.031], [1.533, 10.037, 5.031], [6.05, 3.048, 6.868], [3.012, 3.048, 6.868], [3.065, 8.856, 6.868], [0.027, 8.855, 6.868], [3.068, 11.495, 6.963], [6.047, 5.687, 6.963], [0.03, 11.495, 6.964], [3.009, 5.687, 6.962], [4.524, 4.472, 7.01], [4.591, 10.28, 7.011], [1.486, 4.472, 7.01], [1.553, 10.28, 7.011], [3.021, 1.474, 7.894], [6.096, 7.281, 7.894], [-0.017, 1.474, 7.895], [3.057, 7.281, 7.894], [1.424, 4.343, 8.924], [4.462, 4.342, 8.923], [4.653, 10.149, 8.924], [1.616, 10.149, 8.925], [1.54, 7.291, 8.948], [4.578, 7.292, 8.947], [1.5, 1.483, 8.948], [4.538, 1.484, 8.948], [5.98, 4.378, 9.939], [2.942, 4.381, 9.94], [3.136, 10.184, 9.942], [0.097, 10.185, 9.94], [4.585, 7.216, 10.937], [1.544, 7.211, 10.939], [1.496, 1.404, 10.937], [4.535, 1.404, 10.937], [5.848, 2.852, 10.957], [2.807, 2.854, 10.957], [0.228, 8.658, 10.957], [3.268, 8.658, 10.96], [6.011, 5.921, 10.942], [2.976, 5.923, 10.946], [3.106, 0.112, 10.946], [0.067, 0.112, 10.943], [5.529, 2.926, 13.114], [0.546, 8.735, 13.115], [2.493, 2.926, 13.11], [3.583, 8.736, 13.119], [3.983, 4.412, 13.194], [0.943, 4.411, 13.192], [2.091, 10.22, 13.191], [5.13, 10.219, 13.193], [5.486, 5.9, 13.386], [2.443, 5.899, 13.385], [0.588, 0.094, 13.382], [3.628, 0.093, 13.378], [0.866, 4.221, 15.457], [3.901, 4.223, 15.456], [2.172, 10.03, 15.453], [5.209, 10.028, 15.457], [2.366, 5.792, 15.571], [5.402, 5.791, 15.57], [3.707, 11.595, 15.571], [0.668, 11.595, 15.571], [5.246, 1.545, 15.73], [2.208, 1.549, 15.726], [0.822, 7.362, 15.736], [3.861, 7.363, 15.739], [2.315, 5.609, 17.756], [0.716, 11.404, 17.762], [5.355, 5.608, 17.762], [3.752, 11.405, 17.759], [0.79, 7.174, 17.927], [5.277, 1.349, 17.917], [3.826, 7.174, 17.927], [2.239, 1.352, 17.918], [3.763, 2.912, 18.086], [2.302, 8.742, 18.113], [0.722, 2.914, 18.084], [5.341, 8.74, 18.112], [0.772, 6.98, 20.12], [5.294, 1.141, 20.103], [3.809, 6.979, 20.122], [2.256, 1.139, 20.115], [5.323, 8.54, 20.305], [3.776, 2.712, 20.26], [2.285, 8.539, 20.306], [0.74, 2.711, 20.261], [2.261, 4.272, 20.42], [0.759, 10.097, 20.486], [5.299, 4.28, 20.413], [3.799, 10.096, 20.486]]}}], "notes_on_the_results": {"notes": ["in cells 1 and 3 the two interfaces together hold much more O than the semiconductor's formula gives, as the search could add and remove atoms; a real contact with less O to draw on could have another barrier", "at electron barriers under 0.31 eV the Fermi level is inside r²SCAN's own conduction band, whose electrons may hold the barrier up", "a negative interface energy may mean that the two crystals gain by reacting, or may come from where a free chemical potential was put in its range. The barrier is that of the arrangements found, and another search could give a different one", "the search could add or remove atoms at the chemical potentials given, as if from a reservoir, and the interface energy includes what that gained; had the two crystals been their only source, with pure elements left over, the same cells would give 1.81 J/m², or less if those elements reacted in turn", "the valence edge is the highest level on the k-mesh, without spin–orbit coupling, so the gap and the hole barrier may be a little over this method's converged values"]}, "run_times": ["structure search with the learned potential PET-MAD, 6 runs (219 to 252 atoms): 795 to 1,518 s each on 16 vCPUs (AMD EPYC, Intel Xeon).", "r²SCAN relaxation, 4 runs (231 to 252 atoms): 337 to 1,560 s each on 16 vCPUs (AMD EPYC, Intel Xeon).", "r²SCAN single point (232 atoms): 929 s on 16 vCPUs (AMD EPYC).", "r²SCAN single point, 3 runs (231 to 252 atoms): 207 to 481 s each on 16 vCPUs (AMD EPYC, Intel Xeon)."]}